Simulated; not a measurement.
{"formula": "CaPaTaS6", "space_group": "P-31c", "property": "effective masses", "method": {"name": "r²SCAN+rVV10 without spin–orbit coupling or phonons, as the bare bands' conductivity masses, averaged over each edge's carriers at 300 K", "program": "The DFT code and BoltzTraP2 26.3.1"}, "notes": ["A carrier's mass is the harmonic mean over directions.", "The distance to the next band is the least at one k-point, among the states within 0.1 eV of the edge.", "Spin–orbit coupling splits a degenerate valence top, and can make the holes' density-of-states mass lighter.", "In reality an actinide's 5f bands are much changed by spin–orbit coupling and by correlation, which are left out, so the figures for any edge that is made of them are only a rough guide.", "Coordinates of k are in the reciprocal axes of the conventional cell.", "The remaining notes are on the crystal's structure and ground state.", "Few compounds of Pa have been made, so a missing competing phase is likelier than usual.", "The gap in r²SCAN+rVV10 is typically 20 to 30% too narrow, by our tests."], "caution": "Some of these results are doubtful; see the notes after them.", "values": {"electron_mass_mₑ": 6.1, "electron_masses_by_direction_mₑ": {"in the ab plane": 5.9, "along c": 6.5}, "electron_density_of_states_mass_mₑ": 13, "effective_density_of_conduction_states_at_300_K_per_cm3": 1.2e+21, "conduction_bottom_at": "near k = (0.48, 0.04, 0.44)", "distance_to_the_next_conduction_band_eV": 0.0, "hole_mass_mₑ": 2.2, "hole_masses_by_direction_mₑ": {"in the ab plane": 4.4, "along c": 1.1}, "hole_density_of_states_mass_mₑ": 6.7, "effective_density_of_valence_states_at_300_K_per_cm3": 4.3e+20, "valence_top_at": "Γ", "distance_to_the_next_valence_band_eV": 0.0}, "structure": {"cell": {"a": 6.556, "c": 11.89}, "sites": [["Ca", "2b", 0, 0, 0], ["Pa", "2c", "1/3", "2/3", 0.25], ["Ta", "2d", "2/3", "1/3", 0.25], ["S", "12i", 0.0213, 0.3744, 0.6299]], "relaxed_in": "r²SCAN+rVV10", "starting_structure": "a calculated one from the Alexandria database"}, "ground_state": {"method": "r²SCAN+rVV10", "program": "dft", "energy_above_hull_meV_per_atom": 43, "magnetic_order": "none"}, "notes_on_the_results": {"notes": ["Two bands meet at the valence top, to within 5 meV."], "on_the_method": {"known_error": "We have no test on bands as narrow as its electrons', whose masses depend strongly on the functional, and whose real carriers often hop as small polarons."}}, "run_times": {"this_property": ["r²SCAN+rVV10 single point with band energies, 5 runs (18 atoms, 32 k-points): from 13 s (bands at 24 k-points) to 44 s (bands at 258 k-points) on 16 vCPUs (Intel Xeon), summing to 2.6 min.", "r²SCAN+rVV10 single point with band energies, 2 runs (18 atoms, 32 k-points): 19 s (bands at 1 k-point) and 24 s (bands at 10 k-points) on 4 vCPUs (Intel Xeon).", "BoltzTraP2, band interpolation and Boltzmann transport (18 atoms, 14 bands, 406 irreducible k-points): 17 s on 4 vCPUs (Intel Xeon).", "Together these used 45 vCPU-minutes."]}}